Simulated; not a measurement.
{"formula": "As2Te3", "space_group": "R-3m", "property": "electric field gradients and quadrupole couplings", "method": {"name": "r²SCAN+rVV10", "program": "dft", "known_error": "In our tests on 74 crystals, 83 quadrupole couplings of various elements lay typically 10% from the measured ones, and within 25% four times in five, though small ones can be far off."}, "notes": ["The gradients are for atoms at rest. Vzz is the tensor's principal value of largest size. A coupling is the size of eQVzz/h, for the isotope's tabulated quadrupole moment Q (Stone, IAEA, INDC(NDS)-0833, 2021). A site's number counts its element's sites in the structure's order.", "Spin–orbit coupling is left out, which can move the gradients at and beside Te. In our tests it moved some heavy elements' by next to nothing, and Bi's in Bi₂Se₃ by over half.", "The remaining notes are on the crystal's structure and ground state.", "A real form can lie above another if it is made at high pressure or temperature. DFT can also misrank two forms, as r²SCAN puts rutile above anatase, and hcp Co above bcc.", "The ground state's two gaps alone don't show whether spin–orbit coupling has inverted the bands."], "caution": "The crystal's structure or ground state is in some doubt; see the notes after the results.", "values": {"sites": {"As": {"Vzz_1e21_V_per_m2": 1.39, "asymmetry": 0.0, "Vzz_axis": "along c", "isotope": "75As", "quadrupole_coupling_size_MHz": 10.5, "highest_NQR_line_MHz": 5.24}, "Te1": {"Vzz_1e21_V_per_m2": 9.96, "asymmetry": 0.0}, "Te2": {"Vzz_1e21_V_per_m2": -7.62, "asymmetry": 0.0}}}, "structure": {"cell": {"a": 4.048, "c": 29.963}, "sites": [["As", "6c", 0, 0, 0.3949], ["Te", "3a", 0, 0, 0], ["Te", "6c", 0, 0, 0.2188]], "relaxed_in": "r²SCAN+rVV10", "starting_structure": "a calculated one from the Materials Project"}, "ground_state": {"method": "r²SCAN+rVV10", "program": "dft", "energy_above_hull_meV_per_atom": 17, "magnetic_order": "none"}, "notes_on_the_results": {"notes": ["By Löwdin's projections, As's p orbital along the axis of Vzz holds 0.99 electrons, and the two across it 1.01 each on average. These counts move charge from anions to cations, so they compare only between sites with like neighbours, and to about 0.03 electron. So small an imbalance says little about the gradient.", "The remaining notes are on the crystal's structure and ground state.", "The crystal lies 17 meV per atom above another structure of this formula, a measured one (COD 9017478) in space group C2/m, whose strongest bonds, judged by their lengths, form chains.", "In r²SCAN+rVV10, a gap as narrow as this crystal's is often half the real one, or less."]}, "run_times": {"this_property": ["r²SCAN+rVV10 single point with electric field gradients (5 atoms, 338 k-points): 10 s on 4 vCPUs (AMD EPYC).", "r²SCAN+rVV10 single point (5 atoms, 338 k-points): 17 s on 4 vCPUs (AMD EPYC).", "Together these used 1.8 vCPU-minutes."]}}